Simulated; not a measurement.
{"series": "The Pd–Al system", "what_changes": "the share of Al, and with it the structure", "about": "These values are gathered from the members' own records, and the series may have further members that aren't given here. A pair of members is compared in the methods that have both. The methods disagree on it if two put it in opposite orders, each by more than any stated margin, and it's otherwise too close to tell if one is within that margin. Signs are counted likewise. A percentage is null where the mean size is within the margin. Agreement between methods doesn't show that they're right.", "quantities": [{"quantity": "the mean ρλ at 295 K, in 1e-16 Ω m²", "methods_and_checks": ["Plane-wave PAW DFT in our DFT code, on perfect crystals, each at its functional's own 0 K lattice."], "members": [{"member": "Cu (fcc), as the reference", "r²SCAN": 6.57, "PBEsol": 6.52, "RPBE": 6.92, "r²SCAN with spin–orbit coupling": 6.58, "LAK": 6.59, "TASK": 6.57, "HSE06": 6.58, "r²SCAN in VASP": 6.57}, {"member": "Pd (fcc)"}, {"member": "PdAl (B20)", "r²SCAN": 18.4, "PBEsol": 18.8, "RPBE": 17.8, "r²SCAN with spin–orbit coupling": 18.7, "LAK": 18.1, "TASK": 18.5, "HSE06": 18.2}, {"member": "Pd2Al3 (D513)", "note": "In HSE06 the program warned of a possible lower state, with a gap or unpaired spins, though true metals can get that warning too. A search of the primitive cell found none.", "r²SCAN": 14.6, "PBEsol": 14.1, "RPBE": 14.3, "r²SCAN with spin–orbit coupling": 14.7, "LAK": 14.9, "TASK": 15.0, "HSE06": 14.4}]}, {"quantity": "the bulk's mean phonon-limited resistivity at 295 K, in µΩ cm", "methods_and_checks": [{"for": ["Cu (fcc), as the reference", "Pd (fcc)"], "about": "Plane-wave PAW DFT in our DFT code, on perfect crystals, each at its functional's own 0 K lattice. The linearised Boltzmann equation was solved with harmonic phonons and their couplings from density-functional perturbation theory. It leaves out thermal expansion, anharmonicity, defects, and scattering by other electrons or by spins. A mean resistivity is that of the mean conductivity. A mean free path is the Fermi surface's ρλ over the resistivity, unless it's weighted by the current. This method passed its lab check on elemental metals. At room temperature the main method differed from the measured phonon-limited resistivities of 7 nonmagnetic cubic metals by 8% on average (6 too low), and gave no value for one hexagonal one. In the one magnet, whose scattering by spins it leaves out, it was 55% too low. It differed from less certain values for Ru by 13% on average (all too low)."}, {"for": ["PdAl (B20)", "Pd2Al3 (D513)"], "about": "Plane-wave PAW DFT in our DFT code, on perfect crystals, each at its functional's own 0 K lattice. The linearised Boltzmann equation was solved with harmonic phonons and their couplings from density-functional perturbation theory. It leaves out thermal expansion, anharmonicity, defects, and scattering by other electrons or by spins. A mean resistivity is that of the mean conductivity. A mean free path is the Fermi surface's ρλ over the resistivity, unless it's weighted by the current. This method missed its lab check. At room temperature the main method differed from the measured phonon-limited resistivities of 10 compounds by a factor of 1.6 on average (7 too low). Studies of one compound can differ by 70%. It differed from 16 less certain values, most of which include defects' resistance, by a factor of 1.9 on average (15 too low)."}], "members": [{"member": "Cu (fcc), as the reference", "r²SCAN": 1.66, "PBEsol": 1.62, "RPBE": 1.87}, {"member": "Pd (fcc)"}, {"member": "PdAl (B20)", "r²SCAN": 13.1, "PBEsol": 13.4, "RPBE": 13.8, "r²SCAN with spin–orbit coupling": 13.4}, {"member": "Pd2Al3 (D513)", "r²SCAN": 6.13, "PBEsol": 6.2, "RPBE": 7.12, "r²SCAN with spin–orbit coupling": 6.27}]}, {"quantity": "the mean resistivity of a 10 nm square line with diffuse walls at 295 K, in µΩ cm", "methods_and_checks": ["Plane-wave PAW DFT in our DFT code, on perfect crystals, each at its functional's own 0 K lattice. Each film or square line is a flawless single crystal at 295 K, with the bulk's bands, and with walls that are assumed to scatter every electron diffusely. Grain boundaries, liners, surface states and confinement are left out, so the narrowest widths only show that model's limit. It's solved in the relaxation-time approximation, in which each state takes the transport time of the nearest patch of the Fermi surface in the bulk's full Boltzmann solution for scattering by phonons. A mean is over 192 evenly spread orientations, as for long grains in series. This model passed its lab check on elemental metals' films. With diffuse faces the main method differed from 16 measured rises in resistivity of thin single-crystal films, of 6 elemental metals and nearly all from one laboratory, by 39% on average (12 too low), where our limit for passing is 50%, and gave about half of the one magnet's. It differed from 12 less certain values by a factor of 1.5 on average. An earlier study of this model missed a stricter limit on more films. Lines are unchecked. No compound has a firm check."], "members": [{"member": "Cu (fcc), as the reference", "r²SCAN": 8.12, "PBEsol": 8.03, "RPBE": 8.68}, {"member": "Pd (fcc)"}, {"member": "PdAl (B20)", "note": "Crystals of this chiral structure can have topological surface states that conduct, which this model lacks, so its narrow films and lines may be far too resistive.", "r²SCAN": 31.3, "PBEsol": 32.0, "RPBE": 31.4, "r²SCAN with spin–orbit coupling": 31.8}, {"member": "Pd2Al3 (D513)", "r²SCAN": 21.7, "PBEsol": 21.1, "RPBE": 22.2, "r²SCAN with spin–orbit coupling": 22.0}]}]}